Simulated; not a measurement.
{"formula": "Y4RuPt", "space_group": "C2/c", "property": "relaxed structure and formation energy", "method": {"name": "r²SCAN", "program": "dft", "known_error": "On alloys and other crystals with few anions or none in our tests, it missed measured formation enthalpies by 0.05 eV per atom and volumes by 1.5% on average. Its competing phases and elements may have used any of our builds. Put on one zero, their energies agreed within 0.13 meV per atom in nine of ten, but about one magnetic run in fifty ended in another state."}, "notes": ["A learned potential took the relaxation's first steps, and DFT finished it. No distortion of lower symmetry was looked for, except any that an order of spins or orbitals brings, so the crystal may be unstable against one.", "The values with spin–orbit coupling rest on a further run, with no atom moved. All the others leave it out.", "The hull is built from a list of measured and predicted phases of these elements, in the same method. Most of those were relaxed by a learned potential and then loosely by DFT, which in a few left the potential's cell as it was.", "In our tests the cohesive energies of 22 transition metals missed by 0.4 eV per atom on average, and a compound carries its elements' errors in proportion.", "The states at the Fermi level are averaged over about 0.1 eV.", "A label such as Y1 counts that element's sites, in the structure's order.", "The formation energy is relative to hcp Y (ferromagnetic in r²SCAN, unlike the real metal; the moments lower that metal by about 40 meV per Y atom), hcp Ru and fcc Pt.", "Our list of phases has no other structure of this formula, so none was compared."], "structure": {"cell": {"a": 9.01, "b": 13.028, "c": 6.386, "beta": 124.93}, "sites": [["Y", "8f", 0.1281, 0.1769, 0.1], ["Y", "8f", 0.2014, 0.4374, 0.2744], ["Ru", "4e", 0, 0.998, 0.25], ["Pt", "4e", 0, 0.6352, 0.25]], "relaxed_in": "r²SCAN", "before_relaxation": {"source": "a calculated one from the Alexandria database", "space_group": "C2/c", "cell": {"a": 9.008, "b": 13.081, "c": 6.361, "beta": 124.23}, "sites": [["Y", "8f", 0.1271, 0.1768, 0.0986], ["Y", "8f", 0.2009, 0.4372, 0.2739], ["Ru", "4e", 0, 0.998, 0.25], ["Pt", "4e", 0, 0.6364, 0.25]]}}, "values": {"formation_energy_eV_per_atom": -0.644, "energy_above_hull_meV_per_atom": 21, "cohesive_energy_eV_per_atom": 5.39, "band_gap_eV": 0.0, "states_at_fermi_level_per_eV_per_atom": 0.97, "unenhanced_sommerfeld_coefficient_mJ_per_K2_per_mol_of_atoms": 2.28, "density_g_per_cm3": 7.04, "volume_Å3_per_atom": 25.61, "magnetic_order": "none", "formation_energy_with_spin_orbit_eV_per_atom": -0.638, "band_gap_with_spin_orbit_eV": 0.0, "states_at_fermi_level_with_spin_orbit_per_eV_per_atom": 0.95, "dimensions_of_bonding": 3, "is_polar": false, "nearest_neighbours_Å": {"Y–Ru": 2.8, "Y–Pt": 2.91}, "neighbours": {"Y1": "2 Ru at 2.93 and 2.99 Å, 2 Pt at 2.96 and 3.06 Å and 8 Y at 3.37 to 3.81 Å", "Y2": "2 Ru at 2.80 and 2.89 Å, 2 Pt at 2.91 and 3.10 Å and 8 Y at 3.37 to 3.68 Å", "Ru": "8 Y at 2.80 to 2.99 Å and 2 Ru at 3.19 Å", "Pt": "8 Y at 2.91 to 3.10 Å"}, "lowest_mixture_of_other_formulas": [{"formula": "Y7Ru3", "space_group": "Pnma", "share_of_atoms": 0.556, "formation_energy_eV_per_atom": -0.326, "structure_is_by_analogy": true}, {"formula": "Y5Pt3", "space_group": "P4/ncc", "share_of_atoms": 0.444, "formation_energy_eV_per_atom": -1.088, "structure_is_from": "Alexandria"}], "energy_above_that_mixture_meV_per_atom": 21}, "notes_on_the_results": {"notes": ["No lower state came from starting with parallel or opposed spins. The first, coarse run had moments, which died in the relaxation."]}, "run_times": {"relaxation_and_ground_state": ["The learned potential PET-MAD, first guess at the structure, which DFT may not use (12 atoms): 14 s on 4 vCPUs (Intel Xeon).", "r²SCAN single point, 2 runs (12 atoms): 17 s (120 k-points, light settings) and 32 s (36 k-points, spin-polarised) on 4 vCPUs (AMD EPYC).", "r²SCAN single point, 18 runs (12 atoms): from 11 s to 64 s (both of those: 120 k-points, spin-polarised, light settings) on 16 vCPUs (AMD EPYC), summing to 7.0 min.", "r²SCAN relaxation, 2 runs (12 atoms, 120 k-points, spin-polarised, 9 steps): 1.8 min each on 16 vCPUs (AMD EPYC).", "r²SCAN single point with band energies (12 atoms, 150 k-points, bands at 233 k-points): 22 s on 16 vCPUs (AMD EPYC).", "r²SCAN single point with density of states (12 atoms, 60 k-points, 480-point k-mesh for the density of states): 13 s on 16 vCPUs (AMD EPYC).", "r²SCAN+SOC single point with density of states (12 atoms, 60 k-points, 480-point k-mesh for the density of states): 42 s on 16 vCPUs (AMD EPYC).", "Together these used 3.2 vCPU-hours."]}}